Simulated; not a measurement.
{"formula": "Co3IrSe8", "space_group": "C2/m", "property": "one free layer's structure and bands, and the energy to peel it off the crystal", "method": {"name": "r²SCAN+rVV10", "program": "dft", "known_error": "In our tests its exfoliation energies lay within the wide scatter of measurements for three crystals and 35% under the one measurement for a fourth, and of gapless layers only graphene has been compared, whose work function it put 0.3 eV too low."}, "notes": ["Energies are for each Å² that the layer has in the crystal.", "The layer's values leave out spin–orbit coupling.", "The shortest contact between the crystal's layers is Se–Se.", "The layer was relaxed with about 14 Å of vacuum between its images, keeping its symmetry, and wasn't tested for distortions or unstable vibrations. Its cell is converged to about 0.3% by its stress, with any steps made between relaxations in fixed cells.", "The space group and the ground state are the bulk crystal's, as are the sizes of the errors in the later notes, though their warnings about the method hold for the layer too."], "structure": {"free_layer": {"layer_group_in_its_standard_setting": "p-3m1", "cell": {"a": 6.769, "b": 6.769, "gamma": 120.0}, "columns": ["element", "x", "y", "height_Å"], "atoms": [["Co", 0.0, 0.5, 0.0], ["Co", 0.5, 0.0, 0.0], ["Co", 0.5, 0.5, 0.0], ["Ir", 0.0, 0.0, 0.0], ["Se", 0.1735, 0.347, -1.39], ["Se", 0.1735, 0.8265, -1.39], ["Se", 0.6531, 0.8265, -1.39], ["Se", 0.6667, 0.3333, -1.342], ["Se", 0.3333, 0.6667, 1.342], ["Se", 0.347, 0.1735, 1.39], ["Se", 0.8265, 0.1735, 1.39], ["Se", 0.8265, 0.6531, 1.39]], "relaxed_in": "r²SCAN+rVV10"}, "bulk_crystal": {"cell": {"a": 10.288, "b": 7.029, "c": 7.972, "beta": 130.39}, "sites": [["Co", "2a", 0, 0, 0], ["Co", "4f", 0.25, 0.25, 0.5], ["Ir", "2b", 0, 0.5, 0], ["Se", "4i", 0.0471, 0, 0.3329], ["Se", "4i", 0.4511, 0, 0.6553], ["Se", "8j", 0.2116, 0.2414, 0.1727]], "relaxed_in": "r²SCAN+rVV10", "starting_structure": "a calculated one from the Alexandria database"}}, "values": {"exfoliation_energy_meV_per_Å2": 38.8, "exfoliation_energy_meV_per_atom": 138, "exfoliation_energy_without_relaxing_the_layer_meV_per_Å2": 47.4, "layer_band_gap_eV": 0.0, "layer_work_function_eV": 5.63, "layer_magnetic_order": "none", "layer_thickness_between_outermost_nuclei_Å": 2.78, "layer_strain_when_freed_percent": {"least": -3.7, "greatest": -3.5}, "layer_spacing_in_the_crystal_Å": 5.14, "shortest_contact_between_layers_Å": 3.22}, "ground_state": {"method": "r²SCAN+rVV10", "program": "dft", "energy_above_hull_meV_per_atom": 75, "magnetic_order": "none"}, "notes_on_the_results": {"notes": ["The layer's bands touch or nearly do, so in this method any gap is under 0.05 eV."]}, "run_times": {"this_property": ["r²SCAN+rVV10 single point, 11 runs (12 atoms): from 21 s to 96 s (both of those: 832 k-points) on 16 vCPUs, summing to 8.5 min.", "r²SCAN+rVV10 single point (12 atoms, 64 k-points, cell with vacuum): 33 s on 4 vCPUs (Intel Xeon).", "r²SCAN+rVV10 relaxation in a fixed cell, 5 runs (12 atoms, 64 k-points, cell with vacuum): from 6 s to 13 s (both of those: 5 steps) on 16 vCPUs, summing to 52 s.", "r²SCAN+rVV10 single point with band energies (12 atoms, 64 k-points, bands at 58 k-points, cell with vacuum): 23 s on 16 vCPUs (Intel Xeon).", "Together these used 2.6 vCPU-hours."]}}